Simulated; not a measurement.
{"formula": "K3Tl2AcO6", "space_group": "C2/m", "property": "spin–orbit splittings at the band edges", "method": {"name": "r²SCAN with spin–orbit coupling", "program": "dft", "known_error": "In our tests on 11 semiconductors with no atom heavier than tellurium, r²SCAN's split-off energies were typically 5% under the measured ones (in Carrier and Wei, arXiv:cond-mat/0403409), while its gaps are usually too narrow, and its spin splittings have had only one test against measurement (Sakano et al., arXiv:1205.3005)."}, "notes": ["The bands, and so the gap, were made self-consistent with spin–orbit coupling, with no atom moved.", "The crystal has an inversion, which with time reversal keeps every level twofold, so no band's spins are split.", "Coordinates of k are in the reciprocal axes of the conventional cell.", "The remaining notes are on the crystal's structure and ground state.", "The gap in r²SCAN is typically 20 to 30% too narrow, by our tests.", "With spin–orbit coupling a gap in r²SCAN is usually too narrow, so it needn't be nearer the real one than the gap without."], "values": {"r²SCAN_gap_without_the_coupling_eV": 1.2, "r²SCAN_gap_with_the_coupling_eV": 0.99, "valence_top_at": "zone-boundary point k = (0.5, 0.5, 0)", "conduction_bottom_at": "Γ", "valence_spin_splitting_meV": 0, "valence_spin_splitting_coefficient_α_eV_Å": 0, "conduction_spin_splitting_meV": 0, "conduction_spin_splitting_coefficient_α_eV_Å": 0}, "structure": {"cell": {"a": 16.159, "b": 3.617, "c": 7.43, "beta": 107.77}, "sites": [["K", "2a", 0, 0, 0], ["K", "4i", 0.3295, 0, 0.6776], ["Tl", "4i", 0.3298, 0, 0.1629], ["Ac", "2c", 0, 0, 0.5], ["O", "4i", 0.1628, 0, 0.62], ["O", "4i", 0.1811, 0, 0.0488], ["O", "4i", 0.4826, 0, 0.2593]], "relaxed_in": "r²SCAN", "starting_structure": "a calculated one from the Alexandria database"}, "ground_state": {"method": "r²SCAN", "program": "dft", "energy_above_hull_meV_per_atom": 45, "magnetic_order": "none"}, "notes_on_the_results": {"notes": ["Without the coupling, neither edge is a threefold level that lies clear of the other bands, so no split-off energy is given."]}, "run_times": {"this_property": ["r²SCAN+SOC single point with band energies (12 atoms, 60 k-points, with a search for the band edges over many further k-points): 2.8 min on 16 vCPUs (Intel Xeon)."]}}